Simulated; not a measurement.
{"formula": "Rb4HgBr7", "space_group": "C2/m", "property": "Bader charges", "method": {"name": "r²SCAN+rVV10, with Bader's analysis of the density", "program": "our DFT code", "known_error": "In our tests on over 100 crystals, our DFT code's and VASP's mean charges of an element differed by 0.01 e in the median, and by about 0.3 e at most, in perchlorates, where our DFT code's match a calculation with all the electrons."}, "notes": ["Sites are numbered by element in the order of the structure's list, and are given only where an element's atoms differ by 0.05 e or more.", "A Bader charge is not an oxidation state: in a salt it's usually smaller, and in an alloy it also counts how the atoms share the space.", "Our own script averages the atoms' charges, and gives any maximum of the density on a bond between two like atoms of a non-metal or metalloid to those atoms.", "Electrons between the atoms, as in an electride, count as an atom's unless the density has a maximum there.", "The values leave out spin–orbit coupling."], "caution": "The crystal's structure or ground state is in some doubt; see the notes after the results.", "values": {"mean_charges_e": {"Rb": 0.85, "Hg": 0.7, "Br": -0.59}, "charges_of_unlike_sites_e": {"Br1": -0.65, "Br2": -0.47, "Br3": -0.43, "Br4": -0.83}, "mean_basin_volumes_Å3": {"Rb": 29.3, "Hg": 26.2, "Br": 41.6}}, "structure": {"cell": {"a": 16.36, "b": 5.797, "c": 11.016, "beta": 118.64}, "sites": [["Rb", "4i", 0.2751, 0, 0.6985], ["Rb", "4i", 0.448, 0, 0.2612], ["Hg", "2a", 0, 0, 0], ["Br", "2b", 0, 0.5, 0], ["Br", "4i", 0.0701, 0, 0.2587], ["Br", "4i", 0.2347, 0, 0.9888], ["Br", "4i", 0.3437, 0, 0.4509]], "relaxed_in": "r²SCAN+rVV10", "starting_structure": "a calculated one from the Alexandria database"}, "ground_state": {"method": "r²SCAN+rVV10", "program": "our DFT code", "energy_above_hull_meV_per_atom": 78, "magnetic_order": "none"}, "notes_on_the_results": {"notes": ["The basins leave out 5% of the cell, where the density is under 0.001 electrons per bohr³.", "The remaining notes are on the crystal's structure and ground state.", "By the formula's charges, there are holes on its Hg or its anions, which r²SCAN+rVV10 may spread too far. So the real crystal may have moments or a gap, as most other salts with such holes do in our calculations."]}, "run_times": {"this_property": ["Our DFT code, r²SCAN+rVV10 single point with Bader charges (12 atoms, 200 k-points): 26 s on 16 vCPUs (Intel Xeon)."]}}